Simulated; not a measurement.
{"formula": "Sc2SbP", "space_group": "P6_3/mmc", "property": "relaxed structure and formation energy", "method": {"name": "r²SCAN", "program": "dft", "known_error": "On compounds other than oxides and halides in our tests, it missed measured formation enthalpies by 0.06 eV per atom and volumes by 1.6% on average. Its competing phases and elements may have used any of our builds. Put on one zero, their energies agreed within 0.13 meV per atom in nine of ten, but about one magnetic run in fifty ended in another state."}, "notes": ["A learned potential took the relaxation's first steps, and DFT finished it. No distortion of lower symmetry was looked for, except any that an order of spins or orbitals brings, so the crystal may be unstable against one.", "The values with spin–orbit coupling rest on a further run, with no atom moved. All the others leave it out.", "The hull is built from a list of measured and predicted phases of these elements, in the same method. Most of those were relaxed by a learned potential and then loosely by DFT, which in a few left the potential's cell as it was.", "In our tests the cohesive energies of 22 transition metals missed by 0.4 eV per atom on average, and a compound carries its elements' errors in proportion.", "The states at the Fermi level are averaged over about 0.1 eV.", "The formation energy is relative to hcp Sc (ferromagnetic in r²SCAN, unlike the real metal; the moments lower that metal by about 40 meV per Sc atom), rhombohedral Sb and black P (measured enthalpies usually start from red P or else from white P, which lies higher).", "Our list of phases has no other structure of this formula, so none was compared."], "structure": {"cell": {"a": 3.92, "c": 13.232}, "sites": [["Sc", "4f", "1/3", "2/3", 0.6095], ["Sb", "2c", "1/3", "2/3", 0.25], ["P", "2a", 0, 0, 0]], "relaxed_in": "r²SCAN", "before_relaxation": {"source": "a calculated one, made by putting other elements into a structure from the Materials Project or the Crystallography Open Database and relaxing it with the learned potential PET-OMat", "space_group": "P6_3/mmc", "cell": {"a": 3.879, "c": 13.471}, "sites": [["Sc", "4f", "1/3", "2/3", 0.6076], ["Sb", "2c", "1/3", "2/3", 0.25], ["P", "2a", 0, 0, 0]]}}, "values": {"formation_energy_eV_per_atom": -1.383, "energy_above_hull_meV_per_atom": 23, "cohesive_energy_eV_per_atom": 4.88, "band_gap_eV": 0.0, "states_at_fermi_level_per_eV_per_atom": 0.23, "unenhanced_sommerfeld_coefficient_mJ_per_K2_per_mol_of_atoms": 0.55, "density_g_per_cm3": 4.58, "volume_Å3_per_atom": 22.01, "magnetic_order": "none", "formation_energy_with_spin_orbit_eV_per_atom": -1.384, "band_gap_with_spin_orbit_eV": 0.0, "states_at_fermi_level_with_spin_orbit_per_eV_per_atom": 0.23, "dimensions_of_bonding": 3, "is_polar": false, "nearest_neighbours_Å": {"Sc–P": 2.69, "Sc–Sb": 2.93}, "neighbours": {"Sc": "3 P at 2.69 Å, 3 Sb at 2.93 Å and 4 Sc (3 at 3.68 and 1 at 3.72 Å)", "Sb": "6 Sc at 2.93 Å [trigonal prism]", "P": "6 Sc at 2.69 Å [PSc₆ octahedron, angles 86 to 94°]"}, "shortest_distances_of_other_pairs_Å": {"Sb–Sb": 3.92}, "lowest_mixture_of_other_formulas": [{"formula": "ScP", "space_group": "Fm-3m", "share_of_atoms": 0.5, "formation_energy_eV_per_atom": -1.693, "structure_is_from": "the Materials Project"}, {"formula": "ScSb", "space_group": "Fm-3m", "share_of_atoms": 0.5, "formation_energy_eV_per_atom": -1.121, "structure_is_from": "the Materials Project"}], "energy_above_that_mixture_meV_per_atom": 23}, "notes_on_the_results": {"notes": ["Through its 3 P, Sc shares edges with 3 Sc, and corners with 9 Sc (Sc–P–Sc 94 to 180°). That count leaves out Sb.", "No lower state came from starting with parallel spins.", "Its electrons could fill whole bands, but these overlap the next by at least 1.44 eV."]}, "run_times": {"relaxation_and_ground_state": ["The learned potential PET-MAD, first guess at the structure, which DFT may not use (8 atoms): 13 s on 4 vCPUs (AMD EPYC).", "r²SCAN single point, 5 runs (8 atoms): from 8 s (243 k-points, light settings) to 13 s (676 k-points) on 4 vCPUs (AMD EPYC), summing to 53 s.", "r²SCAN relaxation (8 atoms, 300 k-points, 5 steps): 15 s on 4 vCPUs (AMD EPYC).", "r²SCAN single point with band energies (8 atoms, 300 k-points, bands at 123 k-points): 18 s on 4 vCPUs (AMD EPYC).", "r²SCAN single point with density of states (8 atoms, 192 k-points, 1,536-point k-mesh for the density of states): 13 s on 4 vCPUs (AMD EPYC).", "r²SCAN+SOC single point with density of states (8 atoms, 192 k-points, 1,536-point k-mesh for the density of states): 19 s on 16 vCPUs (AMD EPYC).", "Together these used 13 vCPU-minutes."]}}